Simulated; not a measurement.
{"title": "Dissociative adsorption, on Pt(111), with a quarter layer of O in fcc hollows (2×2): RuCp₂ dissociates at a C–H bond of a ring", "sort": "dissociative adsorption", "process": "Steps of this sort occur in chemical vapour and atomic layer deposition. These molecules and this surface are one of many combinations that were calculated for comparison, and need not be a working process.", "equation": "RuCp₂ → C₁₀H₉Ru* + H*", "notation": "A star marks what is bound to the surface. Cp is cyclopentadienyl.", "surface": "Pt(111), with a quarter layer of O in fcc hollows (2×2)", "molecules": ["RuCp₂, bis(cyclopentadienyl)ruthenium"], "series": [{"series": "on several surfaces: RuCp₂ dissociates at a C–H bond of a ring", "what_changes": "the surface", "here": "Pt(111), with a quarter layer of O in fcc hollows (2×2)"}], "method": {"slab": "The slab was cut from the bulk crystal, with 4 atomic layers. The lowest 2 are held at the bulk's places. The cell has r²SCAN+rVV10's own lattice constants. For this record DFT relaxed all but the 32 held atoms of the slab's 68 (Pt₆₄O₄), in a periodic cell of 11.10 by 11.10 Å at 120° (1.07 nm²) that is 27.5 Å high.", "dft": "Plane-wave PAW DFT in our DFT code, with a cutoff of 570 eV (around which the plane waves fade out), a 3×3 mesh of k-points centred on Γ, Gaussian smearing of 0.2 eV and a dipole correction. Each gas is one molecule in a box, at the same cutoff. Structures were converged on r²SCAN+rVV10's own forces, to 0.03 eV/Å unless a doubt says otherwise, by our optimiser, in which a learned potential only chooses the next point. Each energy is then a single point with a search for lower electronic states, magnetic ones included. The values in rev-vdW-DF2 and RPBE are such single points on r²SCAN+rVV10's structures, and not those methods' own minima or saddles. RPBE has no dispersion term, so can put a state that dispersion binds, as it does a large adsorbed molecule, far too high.", "search": "Paths were searched with the potential PET-MAD (PET-MAD-S 1.6, learned from r²SCAN without spin), with D3(BJ) added. From 8 choices of reacting atoms it relaxed 224 poses with the bonds half made, tried to climb from 32 of them to saddles, and drove the bonds from 20 other starts, and found 42 paths, repeats included. The choices were of these sorts: with the molecule's H brought to an O atom bonded to three Pt, and its C to a Pt atom bonded to nine Pt; with the molecule's H brought to an O atom bonded to three Pt, and its C to a Pt atom bonded to one O and nine Pt; over one Pt atom; with the molecule's H brought to a Pt atom bonded to one O and nine Pt, and its C to a Pt atom bonded to nine Pt; with the molecule's H brought to a Pt atom bonded to nine Pt, and its C to a Pt atom bonded to one O and nine Pt; with the molecule's H brought to a Pt atom bonded to one O and nine Pt, and its C to a Pt atom bonded to one O and nine Pt. A second learned potential made 191 further searches for saddles and relaxed 200 poses of the adsorbed gas. The path that is given began as the second potential's proposal. 8 of the lowest paths were then tried in DFT. The record gives one that runs downhill from the gas if there is one, and otherwise the lowest, preferring those without side reactions. Each saddle has a negative curvature in DFT, and was followed down on both sides. A lower path, or another reaction altogether, may exist. Any barrier between the gas and the path's start wasn't searched for in DFT.", "zero_point_terms": "They are harmonic, from the vibrations of 11 atoms at and around the reacting bonds, with all the others held. Each is for r²SCAN+rVV10's own states, and needn't suit a method whose value is between others. None is given for a value whose free molecule isn't wholly among those atoms.", "warnings": "The optimiser's points go through the program's interface for dynamics, which can warn of a trajectory's energy whenever the search jumps to an unrelated structure. A real change of electronic state at a given structure shows against its single point, and is then listed as a doubt."}, "known_errors": ["This sort of step missed our check against measurements. Against 10 barriers from the gas to the dissociation of H₂, CH₄ and NH₃ on elemental metals, derived from experiments, r²SCAN+rVV10 was off by 0.34 eV on average (55% of their mean size), and too low in 9. Of 24 differences over 0.3 eV between those cases, r²SCAN+rVV10 had the right sign in 24, and was off by 0.26 eV (35%) on average. Most of the references are for a rigid face, where ours relaxes. That of H₂ on Ru is on the way in from the gas, where ours is a later saddle. No precursor was checked.", "In 97 random steps of this kind, searched with one potential, a second search with twice the tries found a path more than 0.1 eV lower, or one with no barrier, in 16, where barriers averaged 0.9 eV. Three slower ones hadn't ended, and neither search can find a mechanism that wasn't among its routes.", "On our structures, mostly of non-metals, VASP's single points repeated 133 of r²SCAN+rVV10's barriers to 0.008 eV on average (1% of their mean size), and 159 reaction energies to 0.012 eV (1%). A finer k-mesh moved such values by under 0.01 eV on average (under 1%), and by 0.17 eV at most.", "Energies are electronic ones, extrapolated to no smearing, with no zero-point, thermal or entropy terms and no spin–orbit coupling. They hold for this slab and coverage, and the slab's size wasn't varied for this case."], "doubts": ["Some of these results are doubtful; see the notes after them."], "reacting_bonds": {"site_and_mechanism": "with the molecule's H brought to an O atom bonded to three Pt, and its C to a Pt atom bonded to one O and nine Pt (as the search began, since a pair that it drew together doesn't meet on the path)", "bonds_to_break": ["H75–C70"], "pairs_that_the_search_drew_together": ["H75–O67", "C70–Pt57"]}, "outcome": "One saddle was found on the path.", "values": [{"quantity": "barrier, for a later part of the step", "definition": "The energy of the saddle less that of the path's start.", "eV": {"r²SCAN+rVV10": 0.01, "rev-vdW-DF2": 0.01, "RPBE": 0.05}, "agreement": "The slab's 2 methods with dispersion span 0.00 eV.", "zero_point_term_to_add_eV": {"r²SCAN+rVV10": -0.05}}, {"quantity": "saddle's energy from the gas, for a later part of the step", "definition": "The energy of the saddle less that of the reactants apart. It's negative where the saddle lies below the gas's level.", "eV": {"r²SCAN+rVV10": -1.1, "rev-vdW-DF2": -0.77, "RPBE": 0.87}, "agreement": "The slab's 2 methods with dispersion agree on the sign, and span 0.33 eV, or 30% of r²SCAN+rVV10's value. RPBE, without dispersion, has the opposite sign to r²SCAN+rVV10."}, {"quantity": "reverse barrier, for a part of the step", "definition": "The energy of the saddle less that of the path's end.", "eV": {"r²SCAN+rVV10": 0.13, "rev-vdW-DF2": 0.1, "RPBE": -0.03}, "agreement": "The slab's 2 methods with dispersion span 0.03 eV, or 23% of r²SCAN+rVV10's value.", "zero_point_term_to_add_eV": {"r²SCAN+rVV10": 0.0}}, {"quantity": "largest rise", "definition": "Each method's own largest rise from one state to a later one, between the reactants and the products, among the states that it calculated. In r²SCAN+rVV10 it's from the path's start to the saddle.", "eV": {"r²SCAN+rVV10": 0.01, "rev-vdW-DF2": 0.01, "RPBE": 0.9}, "agreement": "The slab's 2 methods with dispersion span 0.00 eV.", "zero_point_term_to_add_eV": {"r²SCAN+rVV10": -0.05}}, {"quantity": "reaction energy", "definition": "The energy of the path's end less that of the reactants apart. It's negative where the step releases energy. The product is the minimum in which this path ends, and may not be the lowest.", "eV": {"r²SCAN+rVV10": -1.22, "rev-vdW-DF2": -0.88, "RPBE": 0.9}, "agreement": "The slab's 2 methods with dispersion agree on the sign, and span 0.34 eV, or 28% of r²SCAN+rVV10's value. RPBE, without dispersion, has the opposite sign to r²SCAN+rVV10."}, {"quantity": "reaction energy to the lowest product found", "definition": "The same equation's energy, to the lowest product of a separate search over sites and conformers, which a learned potential proposed and DFT relaxed. No path to that product was calculated. This case's series take this value. Its route or site, before it relaxed: with the molecule's H brought to an O atom bonded to three Pt, and its C to a Pt atom bonded to nine Pt. In it O67 is bonded to H75, Pt56 and Pt57; C70 is bonded to C71, C74, Pt62 and Ru69; H75 is bonded to O67.", "eV": {"r²SCAN+rVV10": -1.65, "rev-vdW-DF2": -1.31, "RPBE": 0.52}, "agreement": "The slab's 2 methods with dispersion agree on the sign, and span 0.34 eV, or 21% of r²SCAN+rVV10's value. RPBE, without dispersion, has the opposite sign to r²SCAN+rVV10."}], "rate_constants": {"about": "log₁₀ of rates in s⁻¹ over one saddle at one site, by harmonic transition-state theory. Each takes its method's energies, and r²SCAN+rVV10's quantum vibrations of the atoms that the zero-point terms cover, with those under 50 cm⁻¹ raised to that. The spread is that of the methods with dispersion. It isn't the whole error, since tunnelling, other paths, anharmonic motion and the other atoms' entropy are left out. None is given where a barrier is too low for the theory, or from a molecule that the method binds by under 3kT. They haven't been checked against measurements, and aren't rates of growth or etching.", "tables": [{"of": "Backwards from the path's end over the saddle. That saddle is only a later part's, and an earlier one may lie higher.", "rates": [{"celsius": 100, "log10_per_second": {"r²SCAN+rVV10": 11.2, "rev-vdW-DF2": 11.5, "RPBE": null}, "spread_in_decades": 0.3}, {"celsius": 200, "log10_per_second": {"r²SCAN+rVV10": 11.6, "rev-vdW-DF2": 11.8, "RPBE": null}, "spread_in_decades": 0.2}, {"celsius": 300, "log10_per_second": {"r²SCAN+rVV10": 11.8, "rev-vdW-DF2": 12.0, "RPBE": null}, "spread_in_decades": 0.2}, {"celsius": 400, "log10_per_second": {"r²SCAN+rVV10": 12.0, "rev-vdW-DF2": 12.2, "RPBE": null}, "spread_in_decades": 0.2}]}]}, "states": {"about": "All of these are r²SCAN+rVV10's, unless a key names another method. An atom's number is its place in the cell, and a bonded neighbour is any atom within about 1.3 times the sum of the covalent radii, which at a saddle can be a mere contact. Energies count from the surface before the step, with any arriving gas far away. An imaginary wavenumber is from DFT's curvature along a direction that the optimiser's model gave, so its size is a lower limit. Stiff vibrations are the harmonic ones above 1300 cm⁻¹, of the atoms around the reacting bonds alone. Where a molecule has no bound empty level, its LUMO is a state of its box. A d band's centre is taken from 10 eV below the Fermi level to 5 eV above. The dipole is the whole cell's, and is positive where its positive end is on top.", "in_order": [{"state": "the surface before the step", "is": "a minimum", "bonded_neighbours_Å": {"Pt57": "O67 2.01, 9 Pt at 2.67 to 2.88", "O67": "Pt60 2.01, Pt57 2.01, Pt61 2.01"}, "bader_charges_e": {"Pt57": 0.25, "O67": -0.74}, "work_function_eV": 5.89, "d_band_centres_from_the_fermi_level_eV": {"Pt57": -2.9}, "dipole_e_Å": -0.05}, {"state": "the arriving gas", "is": "a molecule of RuC₁₀H₁₀", "lengths_Å": {"H75–C70": 1.08}, "stiff_vibrations_per_cm": [1384, 1389, 3216, 3227, 3237], "bonded_neighbours_Å": {"C70": "H75 1.08, C71 1.43, C74 1.43, Ru69 2.18", "H75": "C70 1.08"}, "bader_charges_e": {"C70": -0.11, "H75": 0.04}, "homo_lumo_gap_eV": {"r²SCAN+rVV10": 4.29}}, {"state": "the path's start", "is": "a minimum", "energy_eV": -1.1, "lengths_Å": {"H75–C70": 1.31, "H75–O67": 2.96, "C70–Pt57": 3.53}, "stiff_vibrations_per_cm": [1340, 1675, 3225, 3226], "bonded_neighbours_Å": {"Pt57": "O67 2.04, 9 Pt at 2.68 to 2.88", "O67": "Pt60 2.02, Pt61 2.03, Pt57 2.04", "C70": "H75 1.31, C74 1.47, C71 1.47, Pt62 2.05, Ru69 2.18", "H75": "C70 1.31, Ru69 1.77"}, "bader_charges_e": {"Pt57": 0.21, "O67": -0.78, "C70": -0.15, "H75": 0.07, "sum over the atoms from the gas": 0.47}, "work_function_eV": 3.67, "dipole_e_Å": 1.26, "other_bonds_since_the_reactants": "Pt62–C70 and Ru69–H75 formed"}, {"state": "the saddle", "is": "a saddle", "energy_eV": -1.1, "lengths_Å": {"H75–C70": 1.51, "H75–O67": 2.96, "C70–Pt57": 3.52}, "imaginary_wavenumber_per_cm": 356, "stiff_vibrations_per_cm": [1352, 1674, 3226, 3226], "bonded_neighbours_Å": {"Pt57": "O67 2.04, 9 Pt at 2.68 to 2.87", "O67": "Pt60 2.01, Pt61 2.03, Pt57 2.04", "C70": "C71 1.46, C74 1.46, Pt62 2.02, Ru69 2.21", "H75": "Ru69 1.67"}, "bader_charges_e": {"Pt57": 0.21, "O67": -0.78, "C70": -0.12, "H75": 0.05, "sum over the atoms from the gas": 0.48}, "work_function_eV": 3.58, "dipole_e_Å": 1.31, "other_bonds_since_the_reactants": "Pt62–C70 and Ru69–H75 formed"}, {"state": "the path's end", "is": "a minimum", "energy_eV": -1.22, "lengths_Å": {"H75–C70": 2.31, "H75–O67": 3.63, "C70–Pt57": 3.55}, "stiff_vibrations_per_cm": [1378, 3235, 3245], "bonded_neighbours_Å": {"Pt57": "O67 2.03, 9 Pt at 2.68 to 2.89", "O67": "Pt60 2.00, Pt61 2.03, Pt57 2.03", "C70": "C74 1.43, C71 1.45, Pt62 1.99, Ru69 2.32", "H75": "Ru69 1.78, Pt50 1.83"}, "bader_charges_e": {"Pt57": 0.22, "O67": -0.78, "C70": -0.11, "H75": 0.0, "sum over the atoms from the gas": 0.41}, "work_function_eV": 3.77, "dipole_e_Å": 1.2, "other_bonds_since_the_reactants": "Pt50–H75, Pt62–C70 and Ru69–H75 formed"}]}, "structures": {"about": "Positions in Å of the reacting groups and the atoms that hold them, with the vacuum along +z. The slab is periodic in its plane, so two bonded atoms may be printed a cell apart. The minima and saddles are r²SCAN+rVV10's.", "the path's start": "Pt50 9.72 8.76 12.83; Pt57 5.50 6.42 12.82; Pt60 6.94 3.94 12.85; Pt61 8.37 6.43 12.83; Pt62 6.91 8.83 12.92; O67 6.94 5.59 14.00; Ru69 8.05 8.18 16.67; C70 6.86 8.86 14.97; C71 7.21 10.00 15.83; C72 6.63 9.82 17.10; C73 5.92 8.58 17.10; C74 6.05 7.98 15.83; H75 8.00 8.21 14.90; H76 7.83 10.83 15.52; H77 6.73 10.49 17.94; H78 5.39 8.15 17.94; H79 5.65 7.03 15.52; C80 9.99 8.41 17.70; C81 10.19 7.76 16.45; C82 9.47 6.52 16.47; C83 8.82 6.40 17.73; C84 9.13 7.57 18.49; H85 10.39 9.36 17.99; H86 10.77 8.14 15.62; H87 9.42 5.81 15.66; H88 8.19 5.59 18.05; H89 8.77 7.80 19.48", "the saddle": "Pt50 9.72 8.77 12.84; Pt57 5.50 6.42 12.82; Pt60 6.94 3.94 12.85; Pt61 8.37 6.43 12.84; Pt62 6.92 8.82 12.94; O67 6.94 5.59 14.00; Ru69 8.10 8.15 16.63; C70 6.84 8.87 14.96; C71 7.24 9.98 15.82; C72 6.71 9.77 17.12; C73 5.99 8.53 17.12; C74 6.08 7.97 15.82; H75 8.15 8.12 14.96; H76 7.84 10.82 15.51; H77 6.83 10.43 17.96; H78 5.49 8.09 17.96; H79 5.66 7.02 15.51; C80 10.05 8.37 17.65; C81 10.24 7.73 16.40; C82 9.52 6.48 16.42; C83 8.88 6.37 17.69; C84 9.19 7.54 18.44; H85 10.45 9.33 17.94; H86 10.82 8.10 15.57; H87 9.46 5.78 15.61; H88 8.24 5.56 18.00; H89 8.83 7.77 19.43", "the path's end": "Pt50 9.68 8.70 13.07; Pt57 5.49 6.42 12.83; Pt60 6.94 3.93 12.82; Pt61 8.36 6.40 12.83; Pt62 6.94 8.82 12.97; O67 6.92 5.55 13.99; Ru69 8.55 8.11 16.44; C70 6.94 8.86 14.96; C71 7.44 9.92 15.81; C72 7.14 9.60 17.16; C73 6.53 8.31 17.18; C74 6.42 7.85 15.83; H75 9.16 8.29 14.78; H76 7.91 10.83 15.47; H77 7.36 10.22 18.02; H78 6.20 7.77 18.05; H79 6.01 6.90 15.53; C80 10.53 8.36 17.41; C81 10.73 7.62 16.23; C82 9.97 6.40 16.30; C83 9.31 6.40 17.56; C84 9.65 7.61 18.24; H85 10.97 9.32 17.64; H86 11.36 7.91 15.39; H87 9.92 5.64 15.54; H88 8.65 5.62 17.92; H89 9.29 7.91 19.22"}, "notes_on_the_results": {"doubts": ["At the path's start C70–H75 parted already. No saddle was located for that, and one may lie higher.", "The program warned of the electronic state or energy of the lowest product (unconfirmed nonmagnetic state).", "The program warned of the electronic state or energy of the path's start (unconfirmed nonmagnetic state).", "The program warned of the electronic state or energy of the saddle (unconfirmed nonmagnetic state).", "The program warned of the electronic state or energy of the path's end (unconfirmed nonmagnetic state)."]}, "run_times": ["search for the step's paths with the learned potential PET-MAD and D3(BJ) (89 atoms): 2,998 s on 16 vCPUs (AMD EPYC).", "first guesses at the step's saddles with the learned potential PET-MAD and D3(BJ) (89 atoms): 228 s on 16 vCPUs (Intel Xeon).", "searches for saddles and their ends with a learned potential, and not DFT, 3 runs (89 atoms): 30 to 207 s each on one shared H100.", "turning groups about their bonds, with no energies: 2 s on 4 vCPUs (AMD EPYC).", "relaxations with a learned potential, and not DFT, 2 runs (89 atoms): 29 to 30 s each on one shared H100.", "checks of the proposed structures with the learned potential PET-MAD and D3(BJ), 2 runs (89 atoms): 25 to 80 s each on 8 vCPUs (AMD EPYC, Intel Xeon).", "r²SCAN+rVV10 relaxation in our DFT code, with the learned potential PET-MAD choosing the steps, 9 runs (68 to 89 atoms): 229 to 1,160 s each on 16 vCPUs (AMD EPYC, Intel Xeon).", "r²SCAN+rVV10 single point in our DFT code, with a search for lower electronic states, 12 runs (68 to 89 atoms): 2,458 to 4,268 s each on 16 vCPUs (AMD EPYC, Intel Xeon).", "r²SCAN+rVV10 relaxation of a molecule in our DFT code, with the learned potential PET-MAD choosing the steps (21 atoms): 27 s on 8 vCPUs (AMD EPYC).", "r²SCAN+rVV10 single point of a molecule in our DFT code, with a search for lower electronic states (21 atoms): 43 s on 8 vCPUs (AMD EPYC).", "r²SCAN+rVV10 search for saddles and their ends in our DFT code, with the learned potential PET-MAD choosing the steps (89 atoms): 10,860 s on 16 vCPUs (Intel Xeon).", "search for the lowest product with the learned potential PET-MAD and D3(BJ) (89 atoms): 390 s on 16 vCPUs (AMD EPYC).", "rev-vdW-DF2 single point in our DFT code, with a search for lower electronic states, 2 runs (68 to 89 atoms): 607 to 760 s each on 16 vCPUs (AMD EPYC).", "RPBE single point in our DFT code, with a search for lower electronic states, 2 runs (68 to 89 atoms): 507 to 807 s each on 16 vCPUs (AMD EPYC).", "rev-vdW-DF2 single point of a molecule in our DFT code, with a search for lower electronic states (21 atoms): 36 s on 8 vCPUs (AMD EPYC).", "RPBE single point of a molecule in our DFT code, with a search for lower electronic states (21 atoms): 23 s on 8 vCPUs (AMD EPYC).", "rev-vdW-DF2 single points on 3 structures in our DFT code, with a search for lower electronic states (89 atoms): 2,933 s on 16 vCPUs (Intel Xeon).", "RPBE single points on 3 structures in our DFT code, with a search for lower electronic states (89 atoms): 2,146 s on 16 vCPUs (AMD EPYC).", "r²SCAN+rVV10 force constants by finite differences in our DFT code, 4 runs (68 to 89 atoms): 1,254 to 4,409 s each on 16 vCPUs (AMD EPYC, Intel Xeon).", "r²SCAN+rVV10 force constants by finite differences in our DFT code (21 atoms): 226 s on 8 vCPUs (AMD EPYC)."]}